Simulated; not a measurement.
{"formula": "LiTi2O4", "space_group": "Fd-3m", "property": "the optical frequencies, with the atoms that move in each", "method": {"name": "lattice dynamics at Γ, starting from the crystal as relaxed in r²SCAN", "program": "our DFT code", "run_in": "r²SCAN", "as_run": ["Our DFT code calculated the vibrations at Γ from displacements in r²SCAN, for the relaxed crystal, in its magnetic order."], "in_general": "The harmonic frequencies at the zone centre of the primitive cell are calculated in the ground state's own method and magnetic order, for a metal or an insulator. They leave out the longitudinal shift, anharmonicity and the rest of the zone, so they can't show that a crystal is stable. Against 15 or more crystals' measurements, r²SCAN's and HSE06's highest frequency was typically 2 or 3% off, more if soft. Our DFT code gives the force constants, or VASP the forces on displaced atoms, from which our own scripts take them. The scripts impose the crystal's symmetry and the acoustic sum rule, and find the modes.", "caveats": ["The ground state's runs didn't search the filling of the open d or f shell, so a state of lower energy, perhaps with a gap, may have been missed."]}, "notes": ["Our DFT code calculated the vibrations at Γ from displacements in r²SCAN, for the relaxed crystal, in its magnetic order."], "structure": {"origin_choice": 2, "cell": {"a": 8.388}, "sites": [["Li", "8a", 0.125, 0.125, 0.125], ["Ti", "16d", 0.5, 0.5, 0.5], ["O", "32e", 0.2625, 0.2625, 0.2625]], "relaxed_in": "r²SCAN", "starting_structure": "a measured one from the Crystallography Open Database"}, "values": {"lowest_optical_vibration_at_Γ_in_cm⁻¹": 120, "highest_vibration_at_Γ_without_the_longitudinal_shift_in_cm⁻¹": 639}, "notes_on_the_results": {"notes": ["Optical vibrations at Γ in cm⁻¹, each with the element that has the largest share of its kinetic energy: 120 (×3, 90% Ti), 203 (×2, 100% Ti), 282 (×3, 63% Ti), 363 (×3, 86% Li), 370 (×3, 90% O), 381 (×3, 53% Li), 392 (×2, 100% O), 403 (×3, 100% O), 419 (×3, 62% O), 467 (×3, 86% O), 471 (×2, 100% O), 505 (82% Ti), 519 (×3, 100% O), 571 (×3, 58% O), 598 (82% O), 639 (100% O).", "Each element's frequency in cm⁻¹, if one of its atoms moved in every primitive cell, all in step, with the other atoms held, as a root mean square over sites and directions: Li 370, Ti 313 and O 449. The root mean square of all the frequencies at Γ, with the three acoustic ones as zero, is 403 cm⁻¹."]}, "run_times": {"this_calculation": ["Our DFT code, r²SCAN finite-difference Γ-point phonons with their ground state (14 atoms, 9×9×9 k-mesh, spin-polarised): 6.3 min on 16 vCPUs (Intel Xeon)."]}}